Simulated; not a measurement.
{"formula": "BaAu2SnSe4", "space_group": "I222", "property": "large polarons", "method": {"name": "r²SCAN+rVV10, by Fröhlich's model and Feynman's solution of it, from the band masses, the Born charges and the vibrations at Γ, with the response to a field in r²SCAN", "program": "dft", "known_error": "In our tests on six simple semiconductors and halides, the electrons' coupling lay within 20% of the value that follows from measurements in five (listed by Devreese, arXiv:cond-mat/0004497) and was half of it in CuCl (whose measured phonon we took from memory), and holes, edges of d or f bands and compounds of Pb, Bi or Po weren't tested."}, "notes": ["Spin–orbit coupling is left out. Where an edge is made of the levels of Au or Sn or Se, other than s levels, it can change that carrier's mass severalfold, and the other values change with the mass.", "Masses are in electron masses, at the polar phonons' energy from each band edge, and α is the Fröhlich coupling. The model leaves out short-range forces, which can trap a carrier whatever its α.", "Here k is in the reciprocal vectors of the cell that is given."], "caution": "Some of these results are doubtful; see the notes after them.", "structure": {"cell": {"a": 6.83, "b": 8.052, "c": 8.375}, "sites": [["Ba", "2a", 0, 0, 0], ["Au", "4j", 0, 0.5, 0.1757], ["Sn", "2c", 0, 0, 0.5], ["Se", "8k", 0.2136, 0.1829, 0.3209]], "relaxed_in": "r²SCAN+rVV10", "starting_structure": "a calculated one, made by putting other elements into a structure from the Materials Project or the Crystallography Open Database and relaxing it with the learned potential PET-OMat"}, "values": {"electron_frohlich_coupling": null, "electron_polaron_binding_meV": null, "electron_polaron_mass_m_e": null, "hole_frohlich_coupling": null, "hole_polaron_binding_meV": null, "hole_polaron_mass_m_e": null, "mean_longitudinal_polar_phonon_meV": null}, "ground_state": {"method": "r²SCAN+rVV10", "program": "dft", "energy_above_hull_meV_per_atom": 22, "magnetic_order": "none"}, "notes_on_the_results": {"notes": ["A polar vibration is so soft that the coupling depends on small errors in the forces. The lowest polar one lies at 29 cm⁻¹, and its kinetic energy is 57% Ba, 29% Se and 12% Au. Adding (2.5 meV)² to the square of each vibration's energy changes the coupling by more than our limit of 8%.", "ε∞ is 7.44 and ε₀ is 12.8, and 1/ε∞ − 1/ε₀, as a mean over directions, is 0.0562. The longitudinal polar modes that screen most lie between 4 and 29 meV. One mean stands for them only roughly. Of all this, only ε∞ counts as a value.", "Electrons, at Γ: the conductivity mass is 0.36, and α uses ⟨√m⟩² = 0.36. Summed over the polar modes, α is 1.26, and with a mean phonon of 12 meV the length √(ħ/2mω) is 30.2 Å. The polaron is bound by 14.7 meV, and its mass is 0.45. None of these numbers for the electrons counts as a value, since they rest on that soft vibration, and since in r²SCAN+rVV10 another valley at the zone-boundary point k = (0, 0, 1), or a flat stretch of the band, lies within 0.05 eV of their edge, and the model leaves that out.", "Holes, at the zone-boundary point k = (0, 0, 1): the conductivity mass is 0.48, and α uses ⟨√m⟩² = 0.57. Summed over the polar modes, α is 1.52, and with a mean phonon of 12 meV the length √(ħ/2mω) is 24.1 Å. The polaron is bound by 17.9 meV, and its mass is 0.70. With the band's anisotropy, the coupling is taken to add to the polaron's mass as α = 1.93 would in a round band. By direction and band, the masses run from about 0.27 to 2.1 or more, so one mass stands for them only roughly. None of these numbers for the holes counts as a value, since they rest on that soft vibration.", "With so narrow a calculated gap, ε∞ and a light band's mass can be far off, and the polarons' values with them.", "The remaining notes are on the crystal's structure and ground state.", "The crystal lies 22 meV per atom above another structure of this formula, one built by analogy with a form of BaAu₂SnS₄, in space group C222_1.", "At its size, the gap in r²SCAN+rVV10 is typically 20 to 40% too narrow, by our tests, and can be under half the real one."]}, "run_times": {"this_property": ["r²SCAN+rVV10 finite-difference Γ-point phonons with their ground state (8 atoms, 108 k-points): 45 s on 16 vCPUs (AMD EPYC).", "r²SCAN DFPT permittivity and Born charges with their ground state (8 atoms, 108 k-points, further k-points of its own for the field's response): 33 s on 16 vCPUs (AMD EPYC).", "r²SCAN+rVV10 single point with band energies, 5 runs (8 atoms, 108 k-points): from 10 s (bands at 4 k-points) to 23 s (bands at 56 k-points) on 4 vCPUs (AMD EPYC), summing to 74 s.", "Together these used 26 vCPU-minutes."]}}